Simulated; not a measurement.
{"formula": "ZrTi2Ni9", "space_group": "R-3m", "property": "electric field gradients and quadrupole couplings", "method": {"name": "r²SCAN", "program": "our DFT code", "known_error": "In our tests on 74 crystals, 83 quadrupole couplings of various elements lay typically 10% from the measured ones, and within 25% four times in five, though small ones can be far off."}, "notes": ["The gradients are for atoms at rest. Vzz is the tensor's principal value of largest size. A coupling is the size of eQVzz/h, for the isotope's tabulated quadrupole moment Q (Stone, IAEA, INDC(NDS)-0833, 2021). A site's number counts its element's sites in the structure's order."], "caution": "Some of these results are doubtful; see the notes after them.", "values": {"sites": {"Zr": {"Vzz_1e21_V_per_m2": -3.48, "asymmetry": 0.0, "isotope": "91Zr", "quadrupole_coupling_size_MHz": 14.8, "highest_NQR_line_MHz": 4.44}, "Ti": {"Vzz_1e21_V_per_m2": -1.0, "asymmetry": 0.0, "Vzz_axis": "along c", "isotope": "49Ti", "quadrupole_coupling_size_MHz": 5.94, "highest_NQR_line_MHz": 1.27}, "Ni1": {"Vzz_1e21_V_per_m2": 4.14, "asymmetry": 0.97, "isotope": "61Ni", "quadrupole_coupling_size_MHz": 16.2, "highest_NQR_line_MHz": 9.29}, "Ni2": {"Vzz_1e21_V_per_m2": -2.2, "asymmetry": 0.98, "isotope": "61Ni", "quadrupole_coupling_size_MHz": 8.6, "highest_NQR_line_MHz": 4.94}}}, "structure": {"cell": {"a": 5.125, "c": 18.794}, "sites": [["Zr", "3a", 0, 0, 0], ["Ti", "6c", 0, 0, 0.2188], ["Ni", "9e", 0.5, 0, 0], ["Ni", "18h", 0.1587, 0.8413, 0.5545]], "relaxed_in": "r²SCAN", "starting_structure": "a calculated one from the Materials Project"}, "ground_state": {"method": "r²SCAN", "program": "our DFT code", "energy_above_hull_meV_per_atom": 21, "magnetic_order": "none"}, "notes_on_the_results": {"notes": ["The gradient at Ni1 and Ni2 is less sure than the known error says. In our repeats of gradients over 0.3 × 10²¹ V/m² that passed our other checks, our DFT code's and VASP's sizes differed by over a quarter at 17 of 48 sites of Ni and 12 of 44 of Ir, against 4% of all others.", "At Zr, Ni1 and Ni2, a coarser mesh of k-points may change the gradient by up to a quarter, or by 0.04 × 10²¹ V/m² where it is small.", "Where the asymmetry is near 1, Vzz's sign and axis say little."]}, "run_times": {"this_property": ["Our DFT code, r²SCAN single point with electric field gradients (12 atoms, 1,600 k-points): 14 s on 16 vCPUs (AMD EPYC).", "Our DFT code, r²SCAN single point with electric field gradients (12 atoms, 675 k-points): 26 s on 4 vCPUs (AMD EPYC).", "Together these used 5.5 vCPU-minutes."]}}